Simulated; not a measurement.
{"formula": "Rb2GeAs2", "space_group": "Ibam", "property": "Bader charges", "method": {"name": "r²SCAN+rVV10, with Bader's analysis of the density", "program": "our DFT code", "known_error": "In our tests on over 100 crystals, our DFT code's and VASP's mean charges of an element differed by 0.01 e in the median, and by about 0.3 e at most, in perchlorates, where our DFT code's match a calculation with all the electrons."}, "notes": ["A Bader charge is not an oxidation state: in a salt it's usually smaller, and in an alloy it also counts how the atoms share the space.", "Our own script averages the atoms' charges, and gives any maximum of the density on a bond between two like atoms of a non-metal or metalloid to those atoms.", "The remaining notes are on the crystal's structure and ground state.", "The gap in r²SCAN+rVV10 is typically 20 to 30% too narrow, by our tests."], "values": {"mean_charges_e": {"Rb": 0.76, "Ge": 0.42, "As": -0.97}, "mean_basin_volumes_Å3": {"Rb": 30.9, "Ge": 18.1, "As": 42.2}}, "structure": {"cell": {"a": 7.242, "b": 13.837, "c": 6.566}, "sites": [["Rb", "8j", 0.1649, 0.3563, 0], ["Ge", "4a", 0, 0, 0.25], ["As", "8j", 0.1669, 0.0995, 0]], "relaxed_in": "r²SCAN+rVV10", "starting_structure": "a calculated one from the Alexandria database"}, "ground_state": {"method": "r²SCAN+rVV10", "program": "our DFT code", "energy_above_hull_meV_per_atom": 0, "magnetic_order": "none"}, "run_times": {"this_property": ["Our DFT code, r²SCAN+rVV10 single point with Bader charges (10 atoms, 135 k-points): 41 s on 4 vCPUs (Intel Xeon)."]}}